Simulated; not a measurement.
{"formula": "CdS", "space_group": "F-43m", "property": "relaxed structure and ground state", "method": {"name": "PBEsol", "program": "dft", "in_general": "The crystal is relaxed with density functional theory in a plane-wave PAW code, using PBEsol, a GGA functional, with spin. DFT starts from a learned potential's guess (PET-MAD or PET-OMat) where that lies near the starting structure, and from the starting structure too where the guess goes far. A few collinear magnetic orders are tried wherever a moment survives, and the relaxation keeps the starting symmetry unless such an order lowers it. All this is at 0 K, for perfectly ordered crystals, without zero-point energy, spin–orbit coupling, a Hubbard U or long-range dispersion forces."}, "values": {"volume_Å3_per_atom": 24.7, "density_g_per_cm3": 4.86, "formation_energy_eV_per_atom": -0.636, "band_gap_eV": 1.01, "least_direct_gap_eV": 1.01, "magnetic_order": "none"}, "structure": {"cell": {"a": 5.824}, "sites": [["Cd", "4a", 0, 0, 0], ["S", "4c", 0.25, 0.25, 0.25]], "relaxed_in": "PBEsol", "starting_structure": "a measured one from the Crystallography Open Database", "before_relaxation": {"space_group": "F-43m", "cell": {"a": 5.81}, "sites": [["Cd", "4a", 0, 0, 0], ["S", "4c", 0.25, 0.25, 0.25]]}}, "measured": ["Measured at an unlisted temperature: a = 5.810 Å (Angewandte Chemie (German Edition) 46, 538, 1933; COD 1011251). Cells that old were often given in kX units, and so may be 0.2% too short. The relaxed volume is 0.7% larger."], "notes_on_the_results": {"notes": ["Relaxed CdS: space group F-43m, 2 atoms in the primitive cell, 24.70 Å³ per atom, 4.86 g/cm³", "Neighbours: Cd has 4 S at 2.52 Å [CdS₄ tetrahedron]. S has 4 Cd at 2.52 Å.", "Formation energy: −0.636 eV per atom, from hcp Cd (space group P6_3/mmc) and orthorhombic S₈ (space group Fddd).", "Magnetism: no moments survive from a start with parallel spins.", "Band gap (PBEsol): 1.01 eV, direct, at Γ."]}, "run_times": {"this_calculation": ["PBEsol single point, 2 runs (2 atoms): 2 s (9×9×9 k-mesh) and 3 s (6×6×6 k-mesh, spin-polarised) on 4 vCPUs (Intel Xeon).", "PBEsol relaxation (2 atoms, 7×7×7 k-mesh, 3 steps): 4 s on 4 vCPUs (Intel Xeon).", "PBEsol single point with band energies, 2 runs (2 atoms, 6×6×6 k-mesh): 2 s (bands at 2 k-points) and 3 s (bands at 45 k-points) on 4 vCPUs (Intel Xeon).", "Together these used 56 vCPU-seconds."]}}